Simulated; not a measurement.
{"formula": "C22H26Br2N2O2", "space_group": "P-1", "property": "electric field gradients and quadrupole couplings", "method": {"name": "r²SCAN+rVV10", "program": "dft", "known_error": "In our tests on 74 crystals, 83 quadrupole couplings of various elements lay typically 10% from the measured ones, and within 25% four times in five, though small ones can be far off."}, "notes": ["The gradients are for atoms at rest. Vzz is the tensor's principal value of largest size. A coupling is the size of eQVzz/h, for the isotope's tabulated quadrupole moment Q (Stone, IAEA, INDC(NDS)-0833, 2021). A site's number counts its element's sites in the structure's order.", "Our tests had no ²H, and no ¹⁴N in a molecule. Where water or a CH₃, NH₃ or NH₄ group turns, a measured coupling is an average, and can be far smaller.", "The remaining notes are on the crystal's structure and ground state.", "In a crystal of molecules, the gap in r²SCAN+rVV10 was typically 35 to 45% narrower than by G₀W₀ in our tests."], "caution": "Some of these results are doubtful; see the notes after them.", "values": {"sites": {"C1": {"Vzz_1e21_V_per_m2": 2.69, "asymmetry": 0.06}, "C2": {"Vzz_1e21_V_per_m2": 1.54, "asymmetry": 0.29}, "C3": {"Vzz_1e21_V_per_m2": 3.49, "asymmetry": 0.11}, "C4": {"Vzz_1e21_V_per_m2": 3.29, "asymmetry": 0.88}, "C5": {"Vzz_1e21_V_per_m2": -3.32, "asymmetry": 0.31}, "C6": {"Vzz_1e21_V_per_m2": 2.45, "asymmetry": 0.26}, "C7": {"Vzz_1e21_V_per_m2": 0.69, "asymmetry": 0.77}, "C8": {"Vzz_1e21_V_per_m2": 2.71, "asymmetry": 0.21}, "C9": {"Vzz_1e21_V_per_m2": 2.29, "asymmetry": 0.21}, "C10": {"Vzz_1e21_V_per_m2": -0.4, "asymmetry": 0.22}, "C11": {"Vzz_1e21_V_per_m2": -0.43, "asymmetry": 0.65}, "H1": {"Vzz_1e21_V_per_m2": 2.85, "asymmetry": 0.08, "isotope": "2H", "quadrupole_coupling_size_MHz": 0.197, "highest_NQR_line_MHz": 0.152}, "H2": {"Vzz_1e21_V_per_m2": 1.95, "asymmetry": 0.29, "isotope": "2H", "quadrupole_coupling_size_MHz": 0.135, "highest_NQR_line_MHz": 0.111}, "H3": {"Vzz_1e21_V_per_m2": 2.71, "asymmetry": 0.02, "isotope": "2H", "quadrupole_coupling_size_MHz": 0.188, "highest_NQR_line_MHz": 0.142}, "H4": {"Vzz_1e21_V_per_m2": 2.63, "asymmetry": 0.07, "isotope": "2H", "quadrupole_coupling_size_MHz": 0.182, "highest_NQR_line_MHz": 0.139}, "H5": {"Vzz_1e21_V_per_m2": 2.7, "asymmetry": 0.05, "isotope": "2H", "quadrupole_coupling_size_MHz": 0.186, "highest_NQR_line_MHz": 0.142}, "H6": {"Vzz_1e21_V_per_m2": 2.7, "asymmetry": 0.03, "isotope": "2H", "quadrupole_coupling_size_MHz": 0.187, "highest_NQR_line_MHz": 0.141}, "H7": {"Vzz_1e21_V_per_m2": 2.72, "asymmetry": 0.02, "isotope": "2H", "quadrupole_coupling_size_MHz": 0.188, "highest_NQR_line_MHz": 0.142}, "H8": {"Vzz_1e21_V_per_m2": 2.6, "asymmetry": 0.06, "isotope": "2H", "quadrupole_coupling_size_MHz": 0.18, "highest_NQR_line_MHz": 0.137}, "H9": {"Vzz_1e21_V_per_m2": 2.71, "asymmetry": 0.03, "isotope": "2H", "quadrupole_coupling_size_MHz": 0.187, "highest_NQR_line_MHz": 0.142}, "H10": {"Vzz_1e21_V_per_m2": 2.68, "asymmetry": 0.02, "isotope": "2H", "quadrupole_coupling_size_MHz": 0.185, "highest_NQR_line_MHz": 0.139}, "H11": {"Vzz_1e21_V_per_m2": 2.9, "asymmetry": 0.06, "isotope": "2H", "quadrupole_coupling_size_MHz": 0.2, "highest_NQR_line_MHz": 0.153}, "H12": {"Vzz_1e21_V_per_m2": 2.74, "asymmetry": 0.07, "isotope": "2H", "quadrupole_coupling_size_MHz": 0.189, "highest_NQR_line_MHz": 0.145}, "H13": {"Vzz_1e21_V_per_m2": 2.7, "asymmetry": 0.02, "isotope": "2H", "quadrupole_coupling_size_MHz": 0.186, "highest_NQR_line_MHz": 0.141}, "O": {"Vzz_1e21_V_per_m2": 13.4, "asymmetry": 0.39, "isotope": "17O", "quadrupole_coupling_size_MHz": 8.27, "highest_NQR_line_MHz": 2.41}, "N": {"Vzz_1e21_V_per_m2": -7.34, "asymmetry": 0.1, "isotope": "14N", "quadrupole_coupling_size_MHz": 3.63, "highest_NQR_line_MHz": 2.81}, "Br": {"Vzz_1e21_V_per_m2": 73.3, "asymmetry": 0.06, "Vzz_axis": "towards a neighbouring C", "isotope": "79Br", "quadrupole_coupling_size_MHz": 547, "highest_NQR_line_MHz": 274}}}, "structure": {"cell": {"a": 7.958, "b": 8.223, "c": 9.282, "alpha": 66.04, "beta": 66.67, "gamma": 88.84}, "sites": [["C", "2i", 0.0194, 0.306, 0.4415], ["C", "2i", 0.0389, 0.1467, 0.5645], ["C", "2i", 0.1208, 0.9639, 0.2761], ["C", "2i", 0.1728, 0.4089, 0.2892], ["C", "2i", 0.2145, 0.0909, 0.5293], ["C", "2i", 0.2702, 0.2092, 1.0013], ["C", "2i", 0.302, 0.1443, 0.8614], ["C", "2i", 0.3466, 0.3569, 0.2556], ["C", "2i", 0.3671, 0.1972, 0.3738], ["C", "2i", 0.4173, 0.4424, 0.5852], ["C", "2i", 0.4638, 0.265, 0.6895], ["H", "2i", 0.1161, 0.6539, 0.5335], ["H", "2i", 0.1088, 0.8852, 0.7466], ["H", "2i", 0.175, 0.1395, 0.8426], ["H", "2i", 0.2563, 0.9225, 0.2608], ["H", "2i", 0.2527, 0.3509, 0.9542], ["H", "2i", 0.302, 0.4134, 0.558], ["H", "2i", 0.3288, 0.0054, 0.9091], ["H", "2i", 0.393, 0.1984, 0.0293], ["H", "2i", 0.3683, 0.52, 0.6618], ["H", "2i", 0.4202, 0.7051, 0.2843], ["H", "2i", 0.4665, 0.4398, 0.1369], ["H", "2i", 0.5015, 0.1545, 0.3488], ["H", "2i", 0.4863, 0.8083, 0.3911], ["O", "2i", 0.2359, 0.9372, 0.6423], ["N", "2i", 0.1048, 0.1061, 0.1585], ["Br", "2i", 0.1456, 0.6224, 0.1186]], "relaxed_in": "r²SCAN+rVV10", "starting_structure": "a measured one from the Crystallography Open Database"}, "ground_state": {"method": "r²SCAN+rVV10", "program": "dft", "energy_above_hull_meV_per_atom": 205, "magnetic_order": "none"}, "notes_on_the_results": {"notes": ["By Löwdin's projections, Br's p orbital along the axis of Vzz holds 1.21 electrons, and the two across it 1.95 each on average. These counts move charge from anions to cations, so they compare only between sites with like neighbours, and to about 0.03 electron. In our tests such counts followed large changes of a gradient, but not always those of about 10%.", "Where the asymmetry is near 1, Vzz's sign and axis say little.", "The remaining notes are on the crystal's structure and ground state.", "Its volume ends 6% smaller than in the measured structure from which it began. The calculation leaves out thermal and zero-point expansion."]}, "run_times": {"this_property": ["r²SCAN+rVV10 single point with electric field gradients (54 atoms, 96 k-points): 22 s on 16 vCPUs (AMD EPYC).", "r²SCAN+rVV10 single point (54 atoms, 96 k-points): 40 s on 16 vCPUs (AMD EPYC).", "Together these used 17 vCPU-minutes."]}}